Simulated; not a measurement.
{"formula": "BaAuP", "space_group": "Cmcm", "property": "Bader charges", "method": {"name": "r²SCAN+rVV10, with Bader's analysis of the density", "program": "our DFT code", "known_error": "In our tests on over 100 crystals, our DFT code's and VASP's mean charges of an element differed by 0.01 e in the median, and by about 0.3 e at most, in perchlorates, where our DFT code's match a calculation with all the electrons."}, "notes": ["A Bader charge is not an oxidation state: in a salt it's usually smaller, and in an alloy it also counts how the atoms share the space.", "Our own script averages the atoms' charges, and gives any maximum of the density on a bond between two like atoms of a non-metal or metalloid to those atoms.", "Electrons between the atoms, as in an electride, count as an atom's unless the density has a maximum there.", "The values leave out spin–orbit coupling."], "caution": "The crystal's structure or ground state is in some doubt; see the notes after the results.", "structure": {"cell": {"a": 6.374, "b": 7.965, "c": 6.435}, "sites": [["Ba", "4c", 0, 0.3586, 0.25], ["Au", "4a", 0, 0, 0], ["P", "4c", 0, 0.7774, 0.25]], "relaxed_in": "r²SCAN+rVV10", "starting_structure": "a calculated one from the Alexandria database"}, "values": {"mean_charges_e": {"Ba": 1.38, "Au": -0.47, "P": -0.91}, "mean_basin_volumes_Å3": {"Ba": 26.5, "Au": 27.7, "P": 27.6}}, "ground_state": {"method": "r²SCAN+rVV10", "program": "our DFT code", "energy_above_hull_meV_per_atom": 49, "magnetic_order": "none"}, "notes_on_the_results": {"notes": ["The remaining notes are on the crystal's structure and ground state.", "The crystal's relaxation began in space group Cmc2_1 with 6 atoms in the primitive cell, and ended within 0.03 Å of the higher symmetry of space group Cmcm.", "The crystal lies 49 meV per atom above another structure of this formula, one from the Materials Project in space group P6_3/mmc.", "The ground state's bands, in r²SCAN+rVV10, touch or overlap only slightly, and that functional can close a real gap."]}, "run_times": {"this_property": ["Our DFT code, r²SCAN+rVV10 single point with Bader charges (6 atoms, 512 k-points): 28 s on 4 vCPUs (AMD EPYC)."]}}